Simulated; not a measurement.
{"formula": "RbPb2P5O15", "space_group": "Pc", "property": "band gap", "method": {"name": "HSE06, without phonons or spin–orbit coupling, but for the values that name the coupling", "program": "dft", "known_error": "In our tests on 56 compounds of Tl, Pb or Bi, HSE06 without spin–orbit coupling missed the measured gap by 0.5 eV on average, and was usually too wide."}, "notes": ["The change that spin–orbit coupling makes to the gap is from HSE06 made self-consistent with it.", "HSE06's band edges weren't searched for again with the coupling, so its gap with that may really be narrower.", "In our tests on 16 gaps under 4 eV, HSE06 with the coupling was 0.2 eV narrower than measured on average, and it can be 1 eV narrower in an ionic crystal."], "caution": "The crystal's structure or ground state is in some doubt; see the notes after the results.", "values": {"band_gap_eV": 5.78, "gap_type": "direct", "valence_top_at": "Γ", "conduction_bottom_at": "Γ", "least_direct_gap_eV": 5.78, "band_gap_with_spin_orbit_eV": 5.3, "least_direct_gap_with_spin_orbit_eV": 5.3}, "structure": {"cell": {"a": 8.582, "b": 7.149, "c": 13.67, "beta": 128.18}, "sites": [["Rb", "2a", 0.0072, 0.1396, 0.0059], ["Pb", "2a", 0.19, 0.3326, 0.3681], ["Pb", "2a", 0.596, 0.3517, 0.2851], ["P", "2a", 0.1044, 0.3957, 0.6029], ["P", "2a", 0.4061, 0.1401, 0.992], ["P", "2a", 0.4298, 0.1516, 0.7887], ["P", "2a", 0.7675, 0.3607, 0.6168], ["P", "2a", 0.8166, 0.0358, 0.1959], ["O", "2a", 0.019, 0.4328, 0.471], ["O", "2a", 0.2079, 0.447, 0.1945], ["O", "2a", 0.2461, 0.2182, 0.6496], ["O", "2a", 0.2977, 0.0329, 0.4786], ["O", "2a", 0.3413, 0.2106, 0.861], ["O", "2a", 0.3895, 0.3014, 0.0551], ["O", "2a", 0.4377, 0.0562, 0.2841], ["O", "2a", 0.5741, 0.3542, 0.4893], ["O", "2a", 0.6041, 0.2705, 0.834], ["O", "2a", 0.6338, 0.0929, 0.0575], ["O", "2a", 0.799, 0.1116, 0.2904], ["O", "2a", 0.7918, 0.1849, 0.6985], ["O", "2a", 0.8268, 0.4724, 0.1976], ["O", "2a", 0.9338, 0.3067, 0.6021], ["O", "2a", 0.9984, 0.0843, 0.2099]], "relaxed_in": "r²SCAN", "starting_structure": "a measured one from the Crystallography Open Database"}, "ground_state": {"method": "r²SCAN", "program": "dft", "energy_above_hull_meV_per_atom": 10, "band_gap_eV": 4.87, "band_gap_with_spin_orbit_eV": 4.39, "magnetic_order": "none"}, "notes_on_the_results": {"notes": ["The remaining notes are on the crystal's structure and ground state.", "The ground state's band edges weren't searched for again with spin–orbit coupling, so its gap with that may be too wide."]}, "run_times": {"this_property": ["HSE06 single point with band energies (46 atoms, 12 k-points, bands at 6 k-points): 52 s on 32 vCPUs (AMD EPYC).", "HSE06 single point (46 atoms, 8 k-points): 33 s on 16 vCPUs (AMD EPYC).", "HSE06+SOC single point (46 atoms, 8 k-points): 3.0 min on 32 vCPUs (AMD EPYC).", "Together these used 2.2 vCPU-hours."]}}